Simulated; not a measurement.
{"formula": "Mo3Zn3C", "space_group": "Fd-3m", "property": "optical response and colour of a metal", "method": {"name": "r²SCAN", "program": "dft", "known_error": "In our tests on 21 metals, its reflectance near 633 nm missed the measured one by 4 percentage points in the median, but by 19 to 28 in copper, TiN and AuAl₂, and in an earlier test by 38 in VN."}, "notes": ["The spectrum is that of independent particles, without local fields or spin–orbit coupling. The free electrons' damping isn't calculated, but taken as 0.1 eV. The transitions between bands are smeared by 0.1 eV, and their lifetimes, which would smooth peaks and dips, are left out.", "A reflectance is a flat surface's at normal incidence, and the colour is that of its mirror reflection in daylight. They and ε are means over polarisations. The film is free-standing and has that mean ε, and the sunlight is AM1.5G. The sphere is far smaller than the wavelength, and a value for a range is a mean over photon energy."], "caution": "Some of these results are doubtful; see the notes after them.", "values": {"unscreened_plasma_energy_of_free_electrons_eV": null, "lowest_plasmon_eV": null, "interband_onset_eV": null, "reflectance_percent": {"450 nm": 54, "550 nm": 54, "633 nm": 55, "650 nm": 56}, "permittivity_at_633_nm": {"ε1": 2.9, "ε2": 24}, "interband_ε2": {"0.5 eV": 53, "0.75 eV": 51, "1 eV": 58, "1.25 eV": 55, "1.5 eV": 35, "2 eV": 23, "3 eV": 22, "5 eV": 11}, "colour_CIELAB": {"L*": 78, "a*": 0, "b*": 0, "C*": 0}, "sunlight_absorbed_by_an_opaque_piece_percent": 41, "daylight_through_a_10_nm_film_percent": 18, "absorption_of_a_small_sphere_in_water_um2_per_um3": {"400 to 700 nm": 11, "700 to 1350 nm": 3.4}, "mean_interband_ε2_from_800_to_2500_nm": 52}, "structure": {"origin_choice": 2, "cell": {"a": 11.314}, "sites": [["Mo", "48f", 0.4363, 0.125, 0.125], ["Zn", "16c", 0, 0, 0], ["Zn", "32e", 0.2094, 0.2094, 0.2094], ["C", "16d", 0.5, 0.5, 0.5]], "relaxed_in": "r²SCAN", "starting_structure": "a calculated one from the Alexandria database"}, "ground_state": {"method": "r²SCAN", "program": "dft", "energy_above_hull_meV_per_atom": 0, "magnetic_order": "none"}, "notes_on_the_results": {"notes": ["In this method it is a semimetal, whose few free carriers depend on how the Fermi level is smeared. Their plasma energy comes out about 1.3 eV, which is too rough to count as a value, and the plasmon gets none either.", "Up to 8 eV, the mean ε₂ of the transitions between bands has local peaks of 60 at 1.1 eV and 11 at 7.1 eV. It is already over 1 at 0.3 eV, the lowest energy that is looked at, so no onset is given.", "The absorption of a small sphere of it in water has no strong, clear peak between 0.5 and 5 eV, but rises to 48 μm² per μm³ by 5 eV. The sphere's plasmon needs ε₁ near −3.5 and a small ε₂.", "The remaining notes are on the crystal's structure and ground state.", "The ground state's bands, in r²SCAN, touch or overlap only slightly, and that functional can close a real gap."]}, "run_times": {"this_property": ["r²SCAN single point with independent-particle optics (28 atoms, 6×6×6 k-mesh, 338 bands, k·p interpolation between the k-points): 4.7 min on 4 vCPUs (Intel Xeon)."]}}